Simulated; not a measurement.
{"formula": "CaLu2O4", "space_group": "Pnma", "property": "lattice thermal conductivity", "of": {"temperature_K": 300}, "method": {"name": "the phonons' Boltzmann equation with three-phonon, four-phonon and isotope scattering, and wave-like tunnelling between branches, on forces from r²SCAN", "program": "The DFT code, phono3py 4.13 and FourPhonon 1.3, with our own scripts for the force constants", "known_error": "In our test of r²SCAN near 300 K on 44 crystals that are bonded in three dimensions, it lay typically 13% above single crystals' measured values and 50% above polycrystals', and one in ten was off by a factor of 2."}, "notes": ["The conductivity is a mean over directions, for the perfect lattice as it is at 0 K, whether or not that survives to this temperature.", "The force constants were fitted to the forces in 50 randomly displaced supercells, with Born charges found by perturbation theory with r²SCAN.", "The strongest bonds set the cubic forces' share, which says little of a loosely held atom.", "The carriers' medians are weighted by the heat that each mode carries, and that of the free path needn't be the product of the other two. These medians follow whichever modes still carry the heat, so more scattering can raise them.", "The carriers' speed along a direction is only its part that way, and the figures that name no direction are of the mean.", "Branches are counted from the lowest at each wavevector.", "The phonons' mesh has 195 wavevectors, and a listed mode's share of the heat is that of all its equivalent wavevectors together. The modes nearest Γ also stand for the longer waves that the mesh misses, so their shares, and those of the lowest frequencies, depend on the mesh.", "Tunnelling between branches is in the conductivity, and is left out of the shares of the heat and of the medians.", "The grains' walls are taken to scatter every phonon. The values by axis within one grain have the bulk crystal's tunnelling.", "An element's sites are numbered in the order in which the structure lists them.", "Wavevectors q are in the reciprocal axes of the conventional cell.", "The remaining notes are on the crystal's structure and ground state.", "The gap in r²SCAN is typically 20 to 30% too narrow, by our tests."], "values": {"conductivity_W_per_m_K": 3.0, "conductivity_by_axis_W_per_m_K": {"a": 2.0, "b": 5.1, "c": 2.0}, "isotopically_pure_conductivity_W_per_m_K": 3.1, "conductivity_in_100_nm_grains_W_per_m_K": 2.4, "conductivity_by_axis_within_one_100_nm_grain_W_per_m_K": {"a": 1.5, "b": 4.3, "c": 1.5}, "frequency_below_which_heat_is_carried_in_100_nm_grains_cm-1": {"50%": 80, "90%": 211}, "percent_of_heat_by_the_lowest_three_branches_in_100_nm_grains": 35, "lattice_thermal_diffusivity_mm2_per_s": 1.2, "isochoric_heat_capacity_MJ_per_m3_K": 2.61, "heat_carriers": {"median_free_path_nm": 16, "median_speed_km_per_s": 2.6, "median_lifetime_ps": 4.6, "percent_of_heat_capacity_that_carries_half_the_heat": 0.9}, "heat_carriers_along_the_best_direction": {"median_speed_km_per_s": 2.1, "median_lifetime_ps": 3.2, "percent_of_heat_capacity_that_carries_half_the_heat": 1.9}, "heat_carriers_along_the_worst_direction": {"median_speed_km_per_s": 2.1, "median_lifetime_ps": 15, "percent_of_heat_capacity_that_carries_half_the_heat": 0.13}, "frequency_below_which_heat_is_carried_cm-1": {"50%": 61, "90%": 187}, "percent_of_heat_by_frequency_cm-1": {"0 to 50": 42, "50 to 100": 26, "100 to 150": 16, "150 to 200": 8, "200 to 250": 2, "250 to 300": 1, "300 to 350": 1, "over 350": 4}, "percent_of_heat_by_branch": {"1": 20, "2": 21, "3": 3, "4": 9, "5": 4, "6": 3, "7 to 84": 40}, "modes_that_carry_the_most_heat": [{"branch": 4, "at": "q = (0, 1/13, 0)", "equivalent_wavevectors": 2, "frequency_cm-1": 47, "speed_km_per_s": 5.7, "lifetime_ps": 21, "percent_of_heat": 5.3}, {"branch": 2, "at": "q = (1/5, 1/13, 1/3)", "equivalent_wavevectors": 8, "frequency_cm-1": 45, "speed_km_per_s": 2.9, "lifetime_ps": 16, "percent_of_heat": 3.5}, {"branch": 1, "at": "q = (0, 0, 1/3)", "equivalent_wavevectors": 2, "frequency_cm-1": 27, "speed_km_per_s": 2.6, "lifetime_ps": 43, "percent_of_heat": 3.1}, {"branch": 2, "at": "q = (0, 1/13, 1/3)", "equivalent_wavevectors": 4, "frequency_cm-1": 41, "speed_km_per_s": 2.8, "lifetime_ps": 24, "percent_of_heat": 2.9}, {"branch": 2, "at": "q = (1/5, 0, 0)", "equivalent_wavevectors": 2, "frequency_cm-1": 19, "speed_km_per_s": 2.7, "lifetime_ps": 57, "percent_of_heat": 2.6}, {"branch": 1, "at": "q = (1/5, 0, 0)", "equivalent_wavevectors": 2, "frequency_cm-1": 18, "speed_km_per_s": 2.6, "lifetime_ps": 60, "percent_of_heat": 2.6}, {"branch": 2, "at": "q = (0, 1/13, 0)", "equivalent_wavevectors": 2, "frequency_cm-1": 24, "speed_km_per_s": 3.0, "lifetime_ps": 36, "percent_of_heat": 2.5}, {"branch": 1, "at": "q = (0, 1/13, 1/3)", "equivalent_wavevectors": 4, "frequency_cm-1": 33, "speed_km_per_s": 2.5, "lifetime_ps": 26, "percent_of_heat": 2.4}], "heat_capacity_weighted_anharmonic_linewidth_percent_of_frequency": 3.8, "cubic_forces_at_classical_thermal_displacements_percent_of_harmonic": 15, "four_phonon_percent_of_heat_carrying_phonons_scattering": 14, "tunnelling_percent_of_conductivity": 15}, "structure": {"cell": {"a": 9.692, "b": 3.285, "c": 11.549}, "sites": [["Ca", "4c", 0.2454, 0.25, 0.1489], ["Lu", "4c", 0.0769, 0.25, 0.8895], ["Lu", "4c", 0.0786, 0.25, 0.3876], ["O", "4c", 0.0781, 0.25, 0.5801], ["O", "4c", 0.2866, 0.25, 0.8185], ["O", "4c", 0.3685, 0.25, 0.5214], ["O", "4c", 0.491, 0.25, 0.2858]], "relaxed_in": "r²SCAN", "starting_structure": "a measured one from the Crystallography Open Database"}, "ground_state": {"method": "r²SCAN", "program": "dft", "energy_above_hull_meV_per_atom": 32, "magnetic_order": "none"}, "notes_on_the_results": {"notes": ["The conductivity would be 18% higher without four-phonon scattering, and 1% lower in the relaxation-time approximation.", "Our own correction for the longest sound waves, which phono3py's mesh samples poorly, gives 13% of the conductivity.", "Tunnelling isn't calculated again for the mean values without four-phonon scattering, with one isotope of each element and in grains, but is held at 0.46 W/(m K).", "By the fitted force constants, the lowest optical mode at Γ is 40 cm⁻¹, moving the atoms mostly along c, with 65% of its kinetic energy on Lu (40% on Lu1 and 25% on Lu2) and 29% on O (19% on O4); and the lowest mode of the waves that double the cell, at q = (0, 0, 1/2), is 39 cm⁻¹, moving the atoms mostly along a, with 79% of its kinetic energy on Lu (41% on Lu2 and 38% on Lu1) and 14% on O. Under 40 cm⁻¹ the fit can be off by tens of cm⁻¹, and can hide a weak instability.", "A separate calculation of its harmonic spectrum, by frozen waves, found no imaginary mode at its own wavevectors."]}, "run_times": {"this_property": ["Drawing of randomly displaced supercells: 2 s on 4 vCPUs (AMD EPYC).", "r²SCAN single point, 54 runs: from 10 s (140 atoms, 1 k-point) to 1.9 min (140 atoms, 2×2×2 k-mesh) on 16 vCPUs, summing to 24 min.", "r²SCAN DFPT permittivity and Born charges with their ground state (28 atoms, 24 k-points, further k-points of its own for the field's response): 27 s on 16 vCPUs (AMD EPYC).", "phono3py and FourPhonon, phonon Boltzmann transport with three-phonon scattering and randomly sampled four-phonon processes, after a fit of force constants to given forces (28 atoms, 195 three-phonon q-points): 5.5 min on 16 vCPUs (AMD EPYC).", "Together these used 8.0 vCPU-hours."]}}